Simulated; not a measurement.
{"formula": "C7H5ON", "space_group": "P-1", "property": "relaxed structure and formation energy", "method": {"name": "r²SCAN+rVV10", "program": "dft", "known_error": "On molecular and organic crystals with hydrogen in our tests, none with a Hubbard U, it put 14 formation energies 0.1 eV per atom below their measured enthalpies, and made volumes 5% too small, on average. Its competing phases and elements may have used any of our builds. Put on one zero, their energies agreed within 0.13 meV per atom in nine of ten, but about one magnetic run in fifty ended in another state."}, "notes": ["The hull is built from a list of measured and predicted phases of these elements, in the same method. Most of those were relaxed by a learned potential and then loosely by DFT, which in a few left the potential's cell as it was.", "The formation energy leaves out zero-point energy, which matters with so much hydrogen.", "The cohesive energy is relative to free atoms, and not to free molecules.", "An organic compound can lie far above the hull and still keep, since its bonds change only over high barriers.", "A label such as C1 counts that element's sites, in the structure's order.", "The formation energy is relative to graphite, H₂ molecules, O₂ molecules and N₂ molecules.", "Our list of phases has no other structure of this formula, so none was compared.", "In a crystal of molecules, the gap in r²SCAN+rVV10 was typically 35 to 45% narrower than by G₀W₀ in our tests."], "structure": {"cell": {"a": 6.46, "b": 7.08, "c": 7.288, "alpha": 70.53, "beta": 74.62, "gamma": 67.33}, "sites": [["C", "2i", 0.1952, 0.2856, 0.1741], ["C", "2i", 0.1971, 0.1536, 0.3636], ["C", "2i", 0.2388, 0.4749, 0.1275], ["C", "2i", 0.2442, 0.2156, 0.5072], ["C", "2i", 0.2455, 0.0829, 0.7023], ["C", "2i", 0.2857, 0.5357, 0.2722], ["C", "2i", 0.2891, 0.4051, 0.4636], ["H", "2i", 0.1637, 0.2381, 0.0601], ["H", "2i", 0.1709, 0.0027, 0.3984], ["H", "2i", 0.2391, 0.5766, -0.0214], ["H", "2i", 0.3049, 0.8033, 0.0989], ["H", "2i", 0.3235, 0.4514, 0.5768], ["O", "2i", 0.3286, 0.7179, 0.2341], ["N", "2i", 0.2459, 0.9743, 0.861]], "relaxed_in": "r²SCAN+rVV10", "before_relaxation": {"source": "a measured one from the Crystallography Open Database", "space_group": "P-1", "cell": {"a": 6.828, "b": 7.197, "c": 7.384, "alpha": 70.22, "beta": 74.28, "gamma": 65.7}, "sites": [["C", "2i", 0.1948, 0.2897, 0.1833], ["C", "2i", 0.1985, 0.158, 0.3702], ["C", "2i", 0.2368, 0.4747, 0.1371], ["C", "2i", 0.2453, 0.2158, 0.5116], ["C", "2i", 0.2485, 0.0815, 0.708], ["C", "2i", 0.2835, 0.5303, 0.28], ["C", "2i", 0.2888, 0.4003, 0.4686], ["H", "2i", 0.163, 0.2529, 0.0854], ["H", "2i", 0.17, 0.0313, 0.4014], ["H", "2i", 0.2338, 0.5634, 0.0083], ["H", "2i", 0.306, 0.789, 0.114], ["H", "2i", 0.3216, 0.4366, 0.5664], ["O", "2i", 0.3262, 0.71, 0.2429], ["N", "2i", 0.2506, 0.9753, 0.8637]]}}, "values": {"formation_energy_eV_per_atom": -0.078, "energy_above_hull_meV_per_atom": 260, "cohesive_energy_eV_per_atom": 5.31, "band_gap_eV": 3.25, "gap_is_direct": false, "least_direct_gap_eV": 3.32, "density_g_per_cm3": 1.38, "volume_Å3_per_atom": 10.23, "magnetic_order": "none", "dimensions_of_bonding": 0, "is_polar": false, "nearest_neighbours_Å": {"H–O": 0.99, "C–H": 1.08, "C–N": 1.16, "C–O": 1.35, "C–C": 1.39}, "neighbours": {"C1, C2, C3 and C7": "1 H at 1.08 Å and 2 C at 1.39 to 1.40 Å (C–C–C 118 to 121°)", "C4": "3 C (2 at 1.40 and 1 at 1.42 Å)", "C5": "1 N at 1.16 Å and 1 C at 1.42 Å (N–C–C 180°)", "C6": "1 O at 1.35 Å and 2 C at 1.39 and 1.40 Å", "H1, H2, H3 and H5": "1 C at 1.08 Å", "H4": "1 O at 0.99 Å, facing 1 N at 1.79 Å (O–H···N 176°)", "O": "1 H at 0.99 Å and 1 C at 1.35 Å", "N": "1 C at 1.16 Å"}, "lowest_mixture_of_other_formulas": [{"formula": "NH3·H2O", "space_group": "Pbca", "share_of_atoms": 0.5, "formation_energy_eV_per_atom": -0.675}, {"formula": "C", "share_of_atoms": 0.5}], "energy_above_that_mixture_meV_per_atom": 260}, "measured": ["Measured at 174 K: a = 6.828 Å, b = 7.197 Å, c = 7.384 Å, α = 70.22°, β = 74.28° and γ = 65.70° (Britton, Acta Crystallographica E, 2004; COD 2204234). The relaxed volume is 6.9% smaller. In the measured cell, the relaxed fractional coordinates put every atom but H within 0.09 Å of its measured place, and every H within 0.25 Å. A measured place of H is often rough, above all where it was found with X-rays, which hardly see H and put it too near the atom that it is bonded to.", "Measured: volume 10.98 Å³/atom (174 K, diffraction)."], "notes_on_the_results": {"notes": ["DFT reaches this structure both by itself and after a learned potential has taken the relaxation's first steps. No distortion of lower symmetry was looked for, except any that an order of spins or orbitals brings, so the crystal may be unstable against one.", "Its volume ends 7% smaller than in the measured structure from which it began. The calculation leaves out thermal and zero-point expansion.", "The strongest bonds, judged by their lengths, form separate C₇H₅ON groups, and the shortest contact between those is H–N at 1.79 Å. Between atoms other than H it is O–N at 2.78 Å.", "No moments survive from a start with parallel spins.", "The band gap is indirect, from the zone-boundary point k = (0.5, 0, 0.5) to the zone-boundary point k = (0.5, 0.5, 0). The least direct gap lies at a point near k = (0.54, 0.26, −0.09). Here k is in the reciprocal axes of the conventional cell."]}, "run_times": {"relaxation_and_ground_state": ["The learned potential PET-MAD, first guess at the structure, which DFT may not use (28 atoms): 16 s on 4 vCPUs (Intel Xeon).", "r²SCAN+rVV10 single point, 2 runs (28 atoms, 36 k-points, spin-polarised): 8 s each on 16 vCPUs (AMD EPYC).", "r²SCAN+rVV10 relaxation, 4 runs (28 atoms): from 6 s (36 k-points, 2 steps) to 16 s (36 k-points, 15 steps) on 16 vCPUs (AMD EPYC), summing to 45 s.", "r²SCAN+rVV10 single point with band energies, 3 runs (28 atoms, 36 k-points): from 5 s (bands at 30 k-points) to 9 s (bands at 75 k-points) on 16 vCPUs (AMD EPYC), summing to 23 s.", "Together these used 23 vCPU-minutes."]}}